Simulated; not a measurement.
{"material": "amorphous Al₅₅B₄₅ oxide", "nominal_atomic_percent": {"Al": 22.0, "B": 18.0, "O": 60.0}, "how_its_cells_were_made": "The learned potential PET-MAD-S 1.6 cooled 6 melts of about 100 atoms (starting temperature 3300 to 3600 K) at 92 to 98 K/ps, with its pressure corrected to DFT's, to 45% of their starting temperature, and then to 300 K in a few ps. VASP, in r²SCAN+rVV10 without spin, then relaxed each glass's atoms and volume at 0 K. Springs kept the hot anions from pairing. So fast a quench leaves more disorder than a real glass has, and the composition may really crystallise or unmix.", "cell": "Number 5 of 6. One cell's values scatter about the glass's.", "atoms_in_the_cell": {"Al": 22, "B": 18, "O": 60}, "structure": {"method": "A learned potential's quench, last relaxed in r²SCAN+rVV10 by our DFT code.", "cubic_cell_side_angstrom": 10.243, "positions_angstrom": {"Al": [[3.67, 6.93, 5.53], [1.77, 1.93, 9.89], [7.2, 7.09, 8.01], [1.14, 9.05, 9.99], [0.53, 0.8, 7.83], [7.84, 4.06, 1.8], [4.15, 7.71, 8.6], [4.28, 0.92, 1.05], [4.65, 1.79, 8.45], [9.88, 6.29, 6.48], [7.64, 7.4, 2.45], [0.3, 2.9, 1.78], [9.46, 3.79, 4.58], [3.81, 9.79, 3.99], [9.74, 4.43, 9.35], [4.85, 3.06, 2.82], [0.89, 6.48, 4.06], [0.73, 9.0, 5.2], [2.25, 3.45, 4.33], [2.61, 3.37, 7.24], [1.57, 0.23, 2.55], [5.57, 6.29, 1.12]], "B": [[5.85, 8.37, 4.09], [4.02, 4.96, 9.15], [5.54, 8.69, 0.64], [5.29, 3.49, 0.49], [7.21, 3.16, 9.03], [8.89, 1.0, 2.57], [6.4, 0.46, 2.98], [8.37, 8.89, 6.31], [6.18, 9.6, 7.48], [9.34, 7.16, 9.77], [0.03, 5.62, 1.48], [3.92, 1.53, 5.58], [8.58, 2.3, 7.07], [6.79, 4.11, 4.52], [2.38, 8.87, 7.53], [5.99, 5.39, 6.43], [0.02, 8.38, 2.3], [3.5, 5.61, 3.14]], "O": [[5.7, 9.66, 3.57], [9.86, 5.48, 4.86], [6.35, 5.64, 7.73], [1.06, 8.96, 1.53], [8.09, 3.81, 9.88], [10.06, 0.44, 2.95], [3.97, 2.25, 6.79], [9.38, 9.47, 5.69], [8.46, 7.51, 6.76], [8.87, 2.2, 1.87], [10.18, 8.07, 9.28], [6.3, 8.07, 1.57], [5.81, 8.28, 7.92], [6.96, 7.64, 4.07], [9.04, 2.79, 5.9], [9.15, 1.25, 7.69], [4.18, 2.78, 1.08], [0.79, 0.43, 9.54], [9.11, 7.99, 1.73], [7.73, 0.33, 2.92], [5.56, 1.41, 2.54], [0.96, 6.12, 2.26], [8.02, 7.09, 9.52], [3.54, 6.09, 8.66], [3.37, 10.24, 2.28], [9.86, 5.22, 7.83], [5.61, 3.55, 4.29], [3.3, 8.07, 6.89], [2.0, 9.77, 4.24], [7.24, 9.61, 6.6], [4.56, 8.09, 4.52], [7.0, 4.91, 5.61], [0.65, 3.21, 3.61], [9.96, 5.97, 0.14], [2.71, 6.29, 4.13], [4.85, 7.64, 10.24], [6.16, 3.65, 1.59], [0.98, 7.29, 5.81], [7.9, 3.9, 3.68], [0.21, 8.09, 3.63], [4.93, 4.9, 0.0], [7.47, 2.87, 7.74], [1.6, 1.71, 1.5], [2.03, 4.18, 5.87], [2.59, 8.74, 8.91], [4.75, 5.7, 5.98], [4.32, 0.28, 5.51], [1.44, 9.69, 6.96], [3.34, 2.09, 4.44], [3.44, 1.21, 9.65], [7.23, 5.82, 1.76], [5.6, 0.43, 7.96], [5.43, 9.98, 0.43], [4.39, 6.23, 2.4], [3.32, 4.24, 3.12], [5.91, 2.79, 9.51], [9.58, 4.51, 1.86], [1.53, 2.24, 8.0], [0.65, 3.38, 10.22], [3.61, 3.75, 8.66]]}}, "density": {"method": "The volume that VASP's r²SCAN+rVV10 gave after the learned potential's quench.", "known_error": "It was 4% from the measured density (root mean square) in 45 oxide glasses and dense films.", "g_per_cm3": 2.7}, "thermal_conductivity": {"method": "Calculated by the harmonic theory of Allen and Feldman, in r²SCAN+rVV10 without spin, by our plane-wave PAW DFT code. That relaxed the cell's atoms again at its volume, to 0.003 eV/Å, and found its force constants by perturbation theory, at 500 eV and Γ. They were interpolated to 4×4×4 wavevectors, with the long-ranged forces of the Born charges. A mode's diffusivity sums its couplings to the others by the heat flux, and we gave that sum's delta function a Gaussian's standard deviation of 1.7 meV, which is four spacings of the lower half of the modes. The modes have Bose–Einstein statistics, and the structure is frozen at every temperature. Anharmonicity, the long free paths of sound waves, any electrons' heat and a film's interfaces are left out.", "known_error": "It usually reads low, and it failed its check on films. For about 55 bulk oxide glasses at room temperature, it gave a median 0.8 of the measured value, and 0.65 to 1.1 for eight in ten. About a quarter of those were measured as diffusivities, which we multiplied by our own heat capacities. For 19 oxide and nitride films the median was 0.8 too, but that range was 0.5 to 1.6, and it predicted the changes between one laboratory's films no better than assuming none. In–Zn and In–Ga–Zn oxides read 0.45 to 0.75, and no oxide of Hf or Zr could be checked. Other temperatures are nearly unchecked, and the cold values can be much lower still, as Si₃N₄'s was at 100 K.", "at_300_k_w_per_m_k": 1.09, "along_x_y_and_z_at_300_k_w_per_m_k": [1.15, 0.982, 1.13], "by_temperature_w_per_m_k": {"100 K": 0.469, "150 K": 0.699, "200 K": 0.869, "250 K": 0.994, "300 K": 1.09, "400 K": 1.21, "500 K": 1.28, "600 K": 1.33}}, "dielectric_response": {"method": "Perturbation theory in r²SCAN+rVV10 by our DFT code, on a shifted 2×2×2 mesh, with the ions' part from the harmonic modes at Γ. One soft mode can dominate that part in a cell.", "known_error": "These weren't themselves checked against measurements. In 356 oxide cells both constants were a median 2% above those of a method in VASP, whose static constant erred by about 25% against measured oxides. That one was 1.6 to 1.8 times too high for five of nine films with much La or Zr, and only 0.4 to 0.6 of the four highest measured constants, those of Nb₂O₅, SrTa₂O₆, LaLuO₃ and a bismuth borate.", "electronic_dielectric_constant": 2.6, "static_dielectric_constant": 6.77, "mean_born_charges_e": {"Al": 2.83, "B": 2.24, "O": -1.71}}, "run_times": ["r²SCAN+rVV10 relaxation, perturbation theory with a field and Allen–Feldman sums in our DFT code (100 atoms): 282 s on 16 vCPUs (AMD EPYC)."]}